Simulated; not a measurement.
{"formula": "Sb2S3", "space_group": "C2/m", "property": "spin–orbit splittings at the band edges", "method": {"name": "r²SCAN with spin–orbit coupling", "program": "dft", "known_error": "In our tests on 11 semiconductors with no atom heavier than tellurium, r²SCAN's split-off energies were typically 5% under the measured ones (in Carrier and Wei, arXiv:cond-mat/0403409), while its gaps are usually too narrow, and its spin splittings have had only one test against measurement (Sakano et al., arXiv:1205.3005)."}, "notes": ["The bands, and so the gap, were made self-consistent with spin–orbit coupling, with no atom moved.", "The crystal has an inversion, which with time reversal keeps every level twofold, so no band's spins are split.", "Coordinates of k are in the reciprocal axes of the conventional cell.", "The remaining notes are on the crystal's structure and ground state.", "The gap in r²SCAN+rVV10 is typically 20 to 30% too narrow, by our tests."], "caution": "The crystal's structure or ground state is in some doubt; see the notes after the results.", "structure": {"cell": {"a": 14.374, "b": 3.793, "c": 9.482, "beta": 97.82}, "sites": [["Sb", "4i", 0.0068, 0, 0.2928], ["Sb", "4i", 0.2461, 0, 0.6832], ["S", "4i", 0.1509, 0, 0.1715], ["S", "4i", 0.3533, 0, 0.5034], ["S", "4i", 0.4301, 0, 0.1468]], "relaxed_in": "r²SCAN+rVV10", "starting_structure": "a guess, made by putting other elements into another crystal's structure, and relaxing or resizing it with learned potentials"}, "values": {"r²SCAN_gap_without_the_coupling_eV": 1.37, "r²SCAN_gap_with_the_coupling_eV": 1.33, "valence_top_at": "near k = (0.03, 0.05, 0)", "conduction_bottom_at": "near k = (0.83, 0, −0.08)", "valence_spin_splitting_meV": 0, "valence_spin_splitting_coefficient_α_eV_Å": 0, "conduction_spin_splitting_meV": 0, "conduction_spin_splitting_coefficient_α_eV_Å": 0}, "measured": ["Measured on Sb2S3 (Pnma): band gap 1.62 eV.", "Measured on Sb2S3 (antimonite, Pnma): band gap 1.7 eV."], "ground_state": {"method": "r²SCAN+rVV10", "program": "dft", "energy_above_hull_meV_per_atom": 41, "magnetic_order": "none"}, "notes_on_the_results": {"notes": ["Without the coupling, neither edge is a threefold level that lies clear of the other bands, so no split-off energy is given.", "The remaining notes are on the crystal's structure and ground state.", "Started from a learned potential's guess instead, DFT relaxes the crystal into another form, with space group C2/m and 24.91 Å³ per atom, which is 13 meV per atom lower.", "The crystal lies 41 meV per atom above another structure of this formula, one from the Materials Project in space group Pnma."]}, "run_times": {"this_property": ["r²SCAN single point, 2 runs (10 atoms): 8 s (40 k-points) and 14 s (144 k-points) on 4 vCPUs (AMD EPYC).", "r²SCAN single point with band energies (10 atoms, 40 k-points, bands at 98 k-points): 8 s on 16 vCPUs (AMD EPYC).", "r²SCAN single point with band energies, 3 runs (10 atoms, 40 k-points): from 8 s (bands at 10 k-points) to 13 s (bands at 65 k-points) on 4 vCPUs (AMD EPYC), summing to 34 s.", "r²SCAN+SOC single point with band energies (10 atoms, 40 k-points, with a search for the band edges over many further k-points): 9 s on 16 vCPUs (AMD EPYC).", "Together these used 8.3 vCPU-minutes."]}}